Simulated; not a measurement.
{"formula": "AgPtTeO6", "space_group": "C2/c", "property": "Bader charges", "method": {"name": "r²SCAN, with Bader's analysis of the density", "program": "our DFT code", "known_error": "In our tests on over 100 crystals, our DFT code's and VASP's mean charges of an element differed by 0.01 e in the median, and by about 0.3 e at most, in perchlorates, where our DFT code's match a calculation with all the electrons."}, "notes": ["A Bader charge is not an oxidation state: in a salt it's usually smaller, and in an alloy it also counts how the atoms share the space.", "Our own script averages the atoms' charges, and gives any maximum of the density on a bond between two like atoms of a non-metal or metalloid to those atoms.", "The values leave out spin–orbit coupling.", "The remaining notes are on the crystal's structure and ground state.", "r²SCAN can choose the wrong magnetic order, or give one to a crystal that really has none."], "caution": "The crystal's structure or ground state is in some doubt; see the notes after the results.", "structure": {"cell": {"a": 5.298, "b": 8.891, "c": 9.653, "beta": 95.99}, "sites": [["Ag", "4a", 0, 0, 0], ["Pt", "4e", 0, 0.3301, 0.25], ["Te", "4e", 0, 0.6638, 0.25], ["O", "8f", 0.118, 0.4991, 0.6407], ["O", "8f", 0.1608, 0.1855, 0.6392], ["O", "8f", 0.1728, 0.1797, 0.1353]], "relaxed_in": "r²SCAN", "starting_structure": "a calculated one from the Alexandria database"}, "values": {"mean_charges_e": {"Ag": 1.11, "Pt": 1.69, "Te": 3.3, "O": -1.02}, "mean_basin_volumes_Å3": {"Ag": 15.8, "Pt": 12.4, "Te": 9.0, "O": 12.6}}, "ground_state": {"method": "r²SCAN", "program": "our DFT code", "energy_above_hull_meV_per_atom": 0, "magnetic_order": "antiferromagnetic"}, "notes_on_the_results": {"notes": ["The remaining notes are on the crystal's structure and ground state.", "The crystal's relaxation began in space group P-31c with 18 atoms in the primitive cell, and didn't keep that symmetry.", "Without a U, the gap in r²SCAN of a compound with moments on an open d shell can be several times too narrow."]}, "run_times": {"this_property": ["Our DFT code, r²SCAN single point with Bader charges (18 atoms, 180 k-points, spin-polarised): 52 s on 16 vCPUs (AMD EPYC)."]}}